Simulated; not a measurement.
{"formula": "Ca3SnO", "space_group": "Pm-3m", "property": "Seebeck coefficient against doping and temperature", "of": {"carriers": "holes"}, "method": {"name": "Boltzmann equation at a constant relaxation time, on HSE06's bands with spin–orbit coupling, as our own script fitted them to its levels and r²SCAN's", "program": "The DFT code and BoltzTraP2 26.3.1", "known_error": "In our tests on five undoped semimetals at 300 K, it had the wrong sign in two, and missed the measured coefficients by 8 to 79 μV/K, while it gave another, Fe₂VAl, a false gap of about 1 eV. In our tests on 16 doped crystals with gaps under 1 eV in r²SCAN, it missed 66 measured coefficients by 20 μV/K in the median, and nine in ten by under 70."}, "notes": ["BoltzTraP2 interpolated the bands from 84 k-points that symmetry leaves distinct, and misses further points near the edges by about 2 meV.", "Each mass is that of one parabolic band with as many holes and the same conductivity or Seebeck coefficient. Those are of the holes alone, and count the undoped crystal's own among them.", "While one sign of carrier conducts, the coefficient depends on how the relaxation time changes with energy, and not on its length. The second set of values has scattering in proportion to the density of states, which in doped crystals missed measurements by more, nearly always falling short, and sometimes had the wrong sign.", "Doping only moves the Fermi level in the static crystal's bands, which is crude at 10²¹ per cm³. Phonon drag and polarons are left out, and whether the crystal can be so doped or so heated isn't calculated.", "The remaining notes are on the crystal's structure and ground state.", "With spin–orbit coupling a gap in r²SCAN is usually too narrow, so it needn't be nearer the real one than the gap without."], "caution": "Some of these results are doubtful; see the notes after them.", "values": {"net_doping_per_cm3": [1e+18, 1e+19, 1e+20, 1e+21], "seebeck_coefficient_microvolt_per_K": {"300 K": [272, 112, 43, null], "600 K": [150, 196, 87, null], "900 K": [36, 184, 130, null]}, "seebeck_coefficient_with_scattering_by_density_of_states_microvolt_per_K": {"300 K": [210, 55, 6, null], "600 K": [158, 118, 16, null], "900 K": [70, 122, 36, null]}, "conductivity_over_relaxation_time_1e18_per_ohm_m_s": {"300 K": [0.27, 2.3, 14, null], "600 K": [0.41, 1.9, 13, null], "900 K": [1.3, 2.0, 12, null]}, "undoped_seebeck_coefficient_microvolt_per_K": {"300 K": -9, "600 K": -1, "900 K": 5}, "undoped_seebeck_coefficient_with_scattering_by_density_of_states_microvolt_per_K": {"300 K": 122, "600 K": 75, "900 K": 54}, "undoped_conductivity_over_relaxation_time_1e18_per_ohm_m_s": {"300 K": 0.014, "600 K": 0.36, "900 K": 1.3}, "undoped_carriers_of_each_sign_per_cm3": {"300 K": 2.5e+16, "600 K": 8.8e+17, "900 K": 4.2e+18}, "fermi_level_below_the_valence_band_top_eV": {"300 K": [-0.01, 0.08, 0.28, null], "600 K": [-0.07, 0.04, 0.26, null], "900 K": [-0.09, -0.01, 0.23, null]}, "conductivity_mass_in_electron_masses": {"300 K": [0.1, 0.13, 0.21, null], "600 K": [0.14, 0.15, 0.22, null], "900 K": [0.17, 0.18, 0.23, null]}, "seebeck_mass_in_electron_masses": {"300 K": [0.18, 0.19, 0.31, null], "600 K": [0.21, 0.22, 0.33, null], "900 K": [0.26, 0.27, 0.36, null]}, "highest_power_factor_over_relaxation_time_1e10_W_per_m_K2_s": {"300 K": 3.4, "600 K": 14, "900 K": 30}, "doping_at_that_power_factor_per_cm3": {"300 K": 4e+20, "600 K": 4e+20, "900 K": 5e+20}, "seebeck_coefficient_at_that_power_factor_microvolt_per_K": {"300 K": 30, "600 K": 59, "900 K": 84}, "with_a_coefficient_of_at_least_100_microvolt_per_K": {"highest_power_factor_over_relaxation_time_1e10_W_per_m_K2_s": {"300 K": 2.9, "600 K": 9.6, "900 K": 24}, "doping_at_that_power_factor_per_cm3": {"300 K": 6e+18, "600 K": 7e+19, "900 K": 2e+20}, "seebeck_coefficient_at_that_power_factor_microvolt_per_K": {"300 K": 138, "600 K": 101, "900 K": 100}}, "gap_of_these_bands_eV": 0.23}, "structure": {"cell": {"a": 4.817}, "sites": [["Ca", "3c", 0, 0.5, 0.5], ["Sn", "1a", 0, 0, 0], ["O", "1b", 0.5, 0.5, 0.5]], "relaxed_in": "r²SCAN", "starting_structure": "a measured one from the Crystallography Open Database"}, "ground_state": {"method": "r²SCAN", "program": "dft", "energy_above_hull_meV_per_atom": 0, "magnetic_order": "none"}, "notes_on_the_results": {"notes": ["The bands are r²SCAN's, corrected by a fit to HSE06's own levels at 56 k-points. Near the edges the fit misses a point that is left out of it by about 2 meV, on average.", "The bands have a gap of 0.23 eV, against a gap of 0.02 eV in r²SCAN with spin–orbit coupling.", "Within 0.3 eV of their top, the valence bands have maxima at Γ (one valley, shared by 2 bands).", "The undoped crystal's own electrons and holes change the coefficient by 10 μV/K or more up to 10¹⁸ per cm³ at 600 K and up to 10¹⁹ at 900 K, and the second set's often at heavier doping and lower temperature too. Those values hang on the gap, and on giving electrons and holes the same relaxation time.", "The undoped values hang on the gap, and the coefficient above all on the assumption that electrons and holes have the same relaxation time. At 300 and 600 K the two sets disagree even in its sign, so the bands alone don't settle it. At 300 K they hold only for a perfect crystal, since a real one's defects can outnumber so few carriers.", "A null Seebeck coefficient at one doping is where the Fermi level would lie over 0.5 eV beyond the gap, which wasn't calculated.", "The highest power factor is sought among the dopings of 10¹⁷ to 10²¹ per cm³ that give the coefficient the carriers' own sign, and leave the Fermi level within 0.5 eV of the gap. At 300, 600 and 900 K it is still rising at one of those limits. At 300, 600 and 900 K its coefficient is under 100 μV/K in size, so the carriers' own conduction of heat would leave a poor thermoelectric.", "The remaining notes are on the crystal's structure and ground state.", "In r²SCAN, a gap as narrow as this crystal's is often half the real one, or less."]}, "run_times": {"this_property": ["r²SCAN+SOC single point with band energies, 5 runs (5 atoms, 256 k-points): from 9 s (bands at 8 k-points) to 18 s (bands at 17 k-points) on 4 vCPUs (AMD EPYC), summing to 76 s.", "Gaussian-process model of a hybrid's correction to the bands, 3 runs: 2 s each on 4 vCPUs (Intel Xeon), summing to 6 s.", "HSE06+SOC single point with band energies, 2 runs (5 atoms, 54 k-points, light settings): 3.5 min (bands at 20 k-points) and 3.8 min (bands at 28 k-points) on 16 vCPUs (AMD EPYC).", "BoltzTraP2, band interpolation and Boltzmann transport (5 atoms, 8 bands, 84 irreducible k-points): 11 s on 4 vCPUs (Intel Xeon).", "BoltzTraP2, band interpolation and search for valleys (5 atoms, 8 bands, 84 irreducible k-points): 11 s on 4 vCPUs (Intel Xeon).", "Together these used 2.1 vCPU-hours."]}}